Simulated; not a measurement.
{"material": "amorphous B₀.₉Al₀.₁N₁ on GaN", "family": "amorphous insulators on GaN and silicon carbide", "design": {"channel": "GaN", "host": "B", "guest": "Al", "share": 0.1, "nitrogen": 1}, "what": "one periodic stack of amorphous B₀.₉Al₀.₁N₁ and GaN(0001), with two interfaces", "formula": "Al8Ga120B75H18N209", "method": "Quenched from the melt with the learned potential PET-MAD, and partly relaxed in r²SCAN with the channel's inner planes held. The barriers use this stack's line-up, HSE06 edges for the channel, and dielectric-dependent PBE0 edges for the vibrating glass. The channel is two mirrored halves, whose backs are capped with hydrogen and face each other across a gap.", "check_against_measurements": {"summary": "Barriers for holes were compared with 18 photoemission values from three groups, mostly of simple oxides on GaN. A change of insulator within one group's values was 0.63 eV off, against 1.03 eV for predicting no change, but among the metal oxides alone it was hardly better than predicting no change. Barriers for electrons failed the same check (1.6 eV off, no better than no change), and oxynitrides, the interface's own dipole and the other properties are unchecked.", "properties": {"barrier for holes": {"bar": "missed, with an error in a change of 0.63 eV, where 0.5 was allowed and predicting no change gives 1.03", "least_change_taken_as_resolved": "0.65 eV"}}, "failed": {"barrier for electrons": "an error in a change of 1.63 eV, against a bar of 0.50 and 1.60 for predicting no change"}}, "known_limit": "Against 12 measured cases on GaN and SiC, ten of this method's conduction edges were within about 0.8 eV, as often high as low. MgO's was about 3 eV too low, and that of an oxide of Al and Ti 1.5 eV too high. So a change in the barrier for electrons between insulators was no better than predicting none.", "caveats": ["By our own rule, a cell is partly crystallised if its cations' strongest Bragg peak is over half a perfect crystal's. Glassy ones have 0.15 to 0.4 of it, and some lie between.", "The hybrid's gaps of these glasses can miss those of real films by about 2 eV either way. Silica's is 9.9 eV against a measured 8.9 (Afanas'ev and Stesmans, 2000), and MgO's barriers on GaN are 2.3 eV for holes and 0.1 for electrons, against a measured 1.2 and 2.8 (Supardan and colleagues, 2019)."], "quench_ps": 13.8, "partly_crystallised": false, "strongest_bragg_peak_of_the_cations": 0.191, "barriers_ev": {"electrons": 0.986, "holes": 0.772}, "r2scan_gap_at_one_k_point_ev": 1.356, "largest_force_left_ev_angstrom": 0.156, "structure_from_learned_potential": {"lattice_angstrom": [[9.567, 5.524, 0.0], [-9.567, 5.524, 0.0], [0.0, 0.0, 48.236]], "sites_fractional": [["Ga", 0.0004, 0.5034, 0.5769], ["Ga", 0.1714, 0.835, 0.5805], ["Ga", 0.9917, 0.9889, 0.5816], ["Ga", 0.1698, 0.3379, 0.5835], ["Ga", 0.3421, 0.675, 0.5803], ["Ga", 0.3375, 0.1599, 0.5825], ["Ga", 0.4983, 0.4897, 0.5889], ["Ga", 0.6682, 0.8349, 0.5758], ["Ga", 0.5163, 0.9988, 0.5816], ["Ga", 0.667, 0.3329, 0.5816], ["Ga", 0.8385, 0.6719, 0.5811], ["Ga", 0.8356, 0.178, 0.5829], ["N", 0.1691, 0.666, 0.5677], ["N", 0.3444, 0.9989, 0.5687], ["N", 0.1666, 0.1639, 0.5706], ["N", 0.3404, 0.5026, 0.5712], ["N", 0.5051, 0.8333, 0.5649], ["N", 0.4983, 0.3318, 0.5698], ["N", 0.6612, 0.6608, 0.5703], ["N", 0.8341, 0.0063, 0.5688], ["N", 0.6694, 0.1712, 0.567], ["N", 0.8343, 0.5028, 0.5675], ["N", 0.0063, 0.8352, 0.5665], ["N", 0.0055, 0.338, 0.5685], ["Ga", 0.1675, 0.6674, 0.527], ["Ga", 0.3355, 0.0006, 0.5281], ["Ga", 0.1669, 0.1661, 0.529], ["Ga", 0.3355, 0.5, 0.5293], ["Ga", 0.4998, 0.8339, 0.5258], ["Ga", 0.4995, 0.3335, 0.5287], ["Ga", 0.6646, 0.6635, 0.5283], ["Ga", 0.8346, 0.0023, 0.5275], ["Ga", 0.6666, 0.1671, 0.5275], ["Ga", 0.8326, 0.5001, 0.5271], ["Ga", 0.001, 0.8338, 0.527], ["Ga", 0.0008, 0.3328, 0.5275], ["N", 0.0, 0.5, 0.5146], ["N", 0.1667, 0.8333, 0.5146], ["N", 0.0, 0.0, 0.5146], ["N", 0.1667, 0.3333, 0.5146], ["N", 0.3333, 0.6667, 0.5146], ["N", 0.3333, 0.1667, 0.5146], ["N", 0.5, 0.5, 0.5146], ["N", 0.6667, 0.8333, 0.5146], ["N", 0.5, 0.0, 0.5146], ["N", 0.6667, 0.3333, 0.5146], ["N", 0.8333, 0.6667, 0.5146], ["N", 0.8333, 0.1667, 0.5146], ["Ga", 0.0, 0.5, 0.474], ["Ga", 0.1667, 0.8333, 0.474], ["Ga", 0.0, 0.0, 0.474], ["Ga", 0.1667, 0.3333, 0.474], ["Ga", 0.3333, 0.6667, 0.474], ["Ga", 0.3333, 0.1667, 0.474], ["Ga", 0.5, 0.5, 0.474], ["Ga", 0.6667, 0.8333, 0.474], ["Ga", 0.5, 0.0, 0.474], ["Ga", 0.6667, 0.3333, 0.474], ["Ga", 0.8333, 0.6667, 0.474], ["Ga", 0.8333, 0.1667, 0.474], ["N", 0.1667, 0.6667, 0.4607], ["N", 0.3333, 1.0, 0.4607], ["N", 0.1667, 0.1667, 0.4607], ["N", 0.3333, 0.5, 0.4607], ["N", 0.5, 0.8333, 0.4607], ["N", 0.5, 0.3333, 0.4607], ["N", 0.6667, 0.6667, 0.4607], ["N", 0.8333, 1.0, 0.4607], ["N", 0.6667, 0.1667, 0.4607], ["N", 0.8333, 0.5, 0.4607], ["N", 0.0, 0.8333, 0.4607], ["N", 1.0, 0.3333, 0.4607], ["Ga", 0.1667, 0.6667, 0.4201], ["Ga", 0.3333, 1.0, 0.4201], ["Ga", 0.1667, 0.1667, 0.4201], ["Ga", 0.3333, 0.5, 0.4201], ["Ga", 0.5, 0.8333, 0.4201], ["Ga", 0.5, 0.3333, 0.4201], ["Ga", 0.6667, 0.6667, 0.4201], ["Ga", 0.8333, 1.0, 0.4201], ["Ga", 0.6667, 0.1667, 0.4201], ["Ga", 0.8333, 0.5, 0.4201], ["Ga", 0.0, 0.8333, 0.4201], ["Ga", 1.0, 0.3333, 0.4201], ["N", 0.0, 0.5, 0.4069], ["N", 0.1667, 0.8333, 0.4069], ["N", 0.0, 0.0, 0.4069], ["N", 0.1667, 0.3333, 0.4069], ["N", 0.3333, 0.6667, 0.4069], ["N", 0.3333, 0.1667, 0.4069], ["N", 0.5, 0.5, 0.4069], ["N", 0.6667, 0.8333, 0.4069], ["N", 0.5, 0.0, 0.4069], ["N", 0.6667, 0.3333, 0.4069], ["N", 0.8333, 0.6667, 0.4069], ["N", 0.8333, 0.1667, 0.4069], ["Ga", 0.0, 0.5, 0.3663], ["Ga", 0.1667, 0.8333, 0.3663], ["Ga", 0.0, 0.0, 0.3663], ["Ga", 0.1667, 0.3333, 0.3663], ["Ga", 0.3333, 0.6667, 0.3663], ["Ga", 0.3333, 0.1667, 0.3663], ["Ga", 0.5, 0.5, 0.3663], ["Ga", 0.6667, 0.8333, 0.3663], ["Ga", 0.5, 0.0, 0.3663], ["Ga", 0.6667, 0.3333, 0.3663], ["Ga", 0.8333, 0.6667, 0.3663], ["Ga", 0.8333, 0.1667, 0.3663], ["N", 0.1667, 0.6667, 0.353], ["N", 0.3333, 1.0, 0.353], ["N", 0.1667, 0.1667, 0.353], ["N", 0.3333, 0.5, 0.353], ["N", 0.5, 0.8333, 0.353], ["N", 0.5, 0.3333, 0.353], ["N", 0.6667, 0.6667, 0.353], ["N", 0.8333, 1.0, 0.353], ["N", 0.6667, 0.1667, 0.353], ["N", 0.8333, 0.5, 0.353], ["N", 0.0, 0.8333, 0.353], ["N", 1.0, 0.3333, 0.353], ["H", 0.3333, 1.0, 0.3319], ["H", 0.1667, 0.1667, 0.3319], ["H", 0.3333, 0.5, 0.3319], ["H", 0.5, 0.8333, 0.3319], ["H", 0.6667, 0.6667, 0.3319], ["H", 0.6667, 0.1667, 0.3319], ["H", 0.8333, 0.5, 0.3319], ["H", 0.0, 0.8333, 0.3319], ["H", 1.0, 0.3333, 0.3319], ["Ga", 0.9969, 0.4918, 0.9985], ["Ga", 0.1664, 0.8297, 0.0023], ["Ga", 0.0032, 0.0031, 0.001], ["Ga", 0.1704, 0.3323, 0.9977], ["Ga", 0.3332, 0.6626, 0.0015], ["Ga", 0.3362, 0.163, 0.0014], ["Ga", 0.5072, 0.4925, 0.9988], ["Ga", 0.6735, 0.8357, 0.999], ["Ga", 0.4952, 0.9935, 0.0028], ["Ga", 0.6666, 0.3281, 0.9978], ["Ga", 0.8326, 0.6689, 0.0001], ["Ga", 0.8218, 0.1566, 0.0008], ["N", 0.164, 0.6595, 0.0143], ["N", 0.3286, 0.9949, 0.0155], ["N", 0.1711, 0.1685, 0.0133], ["N", 0.3389, 0.4974, 0.0118], ["N", 0.5034, 0.8285, 0.0132], ["N", 0.5034, 0.3278, 0.0138], ["N", 0.6662, 0.6657, 0.0128], ["N", 0.8355, 0.0004, 0.0148], ["N", 0.6604, 0.1642, 0.0146], ["N", 0.8333, 0.4991, 0.0114], ["N", 0.0005, 0.8333, 0.0144], ["N", 0.9975, 0.3263, 0.0116], ["Ga", 0.1659, 0.6654, 0.0543], ["Ga", 0.3324, 0.9996, 0.055], ["Ga", 0.1671, 0.167, 0.0537], ["Ga", 0.3342, 0.499, 0.0531], ["Ga", 0.5013, 0.8326, 0.0539], ["Ga", 0.5011, 0.3327, 0.0539], ["Ga", 0.6666, 0.6669, 0.0535], ["Ga", 0.8336, 0.0001, 0.0543], ["Ga", 0.6662, 0.1675, 0.0543], ["Ga", 0.8334, 0.4998, 0.053], ["Ga", 0.0, 0.8336, 0.0543], ["Ga", 0.0, 0.3323, 0.0529], ["N", 0.0, 0.5, 0.0671], ["N", 0.1667, 0.8333, 0.0671], ["N", 0.0, 0.0, 0.0671], ["N", 0.1667, 0.3333, 0.0671], ["N", 0.3333, 0.6667, 0.0671], ["N", 0.3333, 0.1667, 0.0671], ["N", 0.5, 0.5, 0.0671], ["N", 0.6667, 0.8333, 0.0671], ["N", 0.5, 0.0, 0.0671], ["N", 0.6667, 0.3333, 0.0671], ["N", 0.8333, 0.6667, 0.0671], ["N", 0.8333, 0.1667, 0.0671], ["Ga", 0.0, 0.5, 0.1077], ["Ga", 0.1667, 0.8333, 0.1077], ["Ga", 0.0, 0.0, 0.1077], ["Ga", 0.1667, 0.3333, 0.1077], ["Ga", 0.3333, 0.6667, 0.1077], ["Ga", 0.3333, 0.1667, 0.1077], ["Ga", 0.5, 0.5, 0.1077], ["Ga", 0.6667, 0.8333, 0.1077], ["Ga", 0.5, 0.0, 0.1077], ["Ga", 0.6667, 0.3333, 0.1077], ["Ga", 0.8333, 0.6667, 0.1077], ["Ga", 0.8333, 0.1667, 0.1077], ["N", 0.1667, 0.6667, 0.121], ["N", 0.3333, 1.0, 0.121], ["N", 0.1667, 0.1667, 0.121], ["N", 0.3333, 0.5, 0.121], ["N", 0.5, 0.8333, 0.121], ["N", 0.5, 0.3333, 0.121], ["N", 0.6667, 0.6667, 0.121], ["N", 0.8333, 1.0, 0.121], ["N", 0.6667, 0.1667, 0.121], ["N", 0.8333, 0.5, 0.121], ["N", 0.0, 0.8333, 0.121], ["N", 1.0, 0.3333, 0.121], ["Ga", 0.1667, 0.6667, 0.1615], ["Ga", 0.3333, 1.0, 0.1615], ["Ga", 0.1667, 0.1667, 0.1615], ["Ga", 0.3333, 0.5, 0.1615], ["Ga", 0.5, 0.8333, 0.1615], ["Ga", 0.5, 0.3333, 0.1615], ["Ga", 0.6667, 0.6667, 0.1615], ["Ga", 0.8333, 1.0, 0.1615], ["Ga", 0.6667, 0.1667, 0.1615], ["Ga", 0.8333, 0.5, 0.1615], ["Ga", 0.0, 0.8333, 0.1615], ["Ga", 1.0, 0.3333, 0.1615], ["N", 0.0, 0.5, 0.1748], ["N", 0.1667, 0.8333, 0.1748], ["N", 0.0, 0.0, 0.1748], ["N", 0.1667, 0.3333, 0.1748], ["N", 0.3333, 0.6667, 0.1748], ["N", 0.3333, 0.1667, 0.1748], ["N", 0.5, 0.5, 0.1748], ["N", 0.6667, 0.8333, 0.1748], ["N", 0.5, 0.0, 0.1748], ["N", 0.6667, 0.3333, 0.1748], ["N", 0.8333, 0.6667, 0.1748], ["N", 0.8333, 0.1667, 0.1748], ["Ga", 0.0, 0.5, 0.2154], ["Ga", 0.1667, 0.8333, 0.2154], ["Ga", 0.0, 0.0, 0.2154], ["Ga", 0.1667, 0.3333, 0.2154], ["Ga", 0.3333, 0.6667, 0.2154], ["Ga", 0.3333, 0.1667, 0.2154], ["Ga", 0.5, 0.5, 0.2154], ["Ga", 0.6667, 0.8333, 0.2154], ["Ga", 0.5, 0.0, 0.2154], ["Ga", 0.6667, 0.3333, 0.2154], ["Ga", 0.8333, 0.6667, 0.2154], ["Ga", 0.8333, 0.1667, 0.2154], ["N", 0.1667, 0.6667, 0.2286], ["N", 0.3333, 1.0, 0.2286], ["N", 0.1667, 0.1667, 0.2286], ["N", 0.3333, 0.5, 0.2286], ["N", 0.5, 0.8333, 0.2286], ["N", 0.5, 0.3333, 0.2286], ["N", 0.6667, 0.6667, 0.2286], ["N", 0.8333, 1.0, 0.2286], ["N", 0.6667, 0.1667, 0.2286], ["N", 0.8333, 0.5, 0.2286], ["N", 0.0, 0.8333, 0.2286], ["N", 1.0, 0.3333, 0.2286], ["H", 0.3333, 1.0, 0.2498], ["H", 0.1667, 0.1667, 0.2498], ["H", 0.3333, 0.5, 0.2498], ["H", 0.5, 0.8333, 0.2498], ["H", 0.6667, 0.6667, 0.2498], ["H", 0.6667, 0.1667, 0.2498], ["H", 0.8333, 0.5, 0.2498], ["H", 0.0, 0.8333, 0.2498], ["H", 1.0, 0.3333, 0.2498], ["N", 0.1314, 0.6739, 0.7904], ["B", 0.4463, 0.4956, 0.8494], ["N", 0.395, 0.6716, 0.7819], ["B", 0.5038, 0.7092, 0.7299], ["B", 0.7888, 0.9259, 0.8986], ["B", 0.7889, 0.8581, 0.7306], ["N", 0.0985, 0.2405, 0.8322], ["N", 0.3161, 0.9149, 0.8011], ["B", 0.3597, 0.5889, 0.8092], ["N", 0.3574, 0.343, 0.8424], ["N", 0.0818, 0.394, 0.662], ["B", 0.0206, 0.0968, 0.8819], ["N", 0.7137, 0.739, 0.852], ["B", 0.051, 0.502, 0.8633], ["Al", 0.1413, 0.1385, 0.625], ["N", 0.858, 0.7088, 0.6179], ["Al", 0.5854, 0.9225, 0.9056], ["N", 0.784, 0.1047, 0.7478], ["B", 0.7662, 0.2499, 0.9492], ["B", 0.249, 0.9566, 0.6338], ["B", 0.5047, 0.494, 0.9373], ["N", 0.019, 0.2054, 0.745], ["B", 0.1518, 0.6477, 0.959], ["Al", 0.2534, 0.9983, 0.8457], ["N", 0.9841, 0.977, 0.6213], ["B", 0.8053, 0.6317, 0.7821], ["B", 0.9175, 0.0896, 0.7646], ["B", 0.9407, 0.8679, 0.7664], ["N", 0.1778, 0.3151, 0.6218], ["B", 0.6211, 0.727, 0.8278], ["B", 0.1464, 0.3887, 0.836], ["N", 0.7846, 0.0322, 0.918], ["N", 0.1557, 0.1242, 0.8684], ["N", 0.1517, 0.8039, 0.84], ["B", 0.3615, 0.0383, 0.7403], ["N", 0.8693, 0.7382, 0.9602], ["N", 0.9136, 0.3416, 0.7789], ["B", 0.1976, 0.7951, 0.8132], ["Al", 0.5886, 0.7217, 0.7759], ["B", 0.3508, 0.153, 0.9324], ["B", 0.4163, 0.058, 0.9527], ["B", 0.8866, 0.8132, 0.685], ["N", 0.3417, 0.1332, 0.9623], ["B", 0.0196, 0.7103, 0.8529], ["N", 0.7215, 0.5144, 0.8708], ["N", 0.8941, 0.9416, 0.7528], ["N", 0.6687, 0.604, 0.7825], ["B", 0.9074, 0.1856, 0.7278], ["N", 0.0008, 0.0005, 0.9606], ["N", 0.3171, 0.126, 0.8171], ["N", 0.5101, 0.4343, 0.6287], ["B", 0.3586, 0.1382, 0.6513], ["N", 0.9012, 0.2261, 0.6996], ["B", 0.3208, 0.9728, 0.6902], ["N", 0.7122, 0.4899, 0.6627], ["N", 0.9216, 0.7544, 0.8562], ["N", 0.5428, 0.3843, 0.7506], ["N", 0.5578, 0.4699, 0.9622], ["B", 0.3399, 0.8119, 0.7229], ["B", 0.4662, 0.4403, 0.733], ["B", 0.3812, 0.276, 0.8188], ["N", 0.6939, 0.0841, 0.6619], ["B", 0.8097, 0.4519, 0.8687], ["N", 0.1934, 0.3199, 0.959], ["N", 0.9533, 0.4953, 0.6365], ["N", 0.8851, 0.2921, 0.9289], ["N", 0.4693, 0.8457, 0.6619], ["N", 0.7479, 0.1226, 0.9633], ["N", 0.6945, 0.3801, 0.7118], ["N", 0.9675, 0.5575, 0.8603], ["B", 0.336, 0.0512, 0.7946], ["N", 0.372, 0.6995, 0.7283], ["N", 0.7083, 0.2979, 0.76], ["N", 0.693, 0.3291, 0.9563], ["B", 0.6286, 0.4084, 0.9457], ["B", 0.5998, 0.4854, 0.8893], ["N", 0.8144, 0.8142, 0.7064], ["N", 0.4417, 0.8003, 0.9262], ["B", 0.4451, 0.0693, 0.8955], ["N", 0.8636, 0.5414, 0.7835], ["N", 0.8181, 0.2249, 0.6201], ["N", 0.2934, 0.1058, 0.6229], ["N", 0.4586, 0.3463, 0.7937], ["B", 0.7574, 0.0118, 0.95], ["B", 0.0011, 0.6645, 0.7842], ["N", 0.2501, 0.1628, 0.9163], ["B", 0.6542, 0.3522, 0.7388], ["N", 0.5163, 0.5461, 0.8755], ["N", 0.475, 0.5729, 0.742], ["B", 0.8258, 0.4019, 0.777], ["Al", 0.1032, 0.4701, 0.785], ["B", 0.4421, 0.2629, 0.7692], ["B", 0.019, 0.4129, 0.9364], ["N", 0.4173, 0.2572, 0.6685], ["B", 0.1938, 0.3804, 0.6483], ["N", 0.3019, 0.683, 0.961], ["B", 0.3378, 0.5823, 0.752], ["N", 0.641, 0.8348, 0.7386], ["N", 0.7626, 0.3099, 0.8708], ["Al", 0.1574, 0.1474, 0.9491], ["B", 0.3213, 0.7641, 0.6722], ["B", 0.0449, 0.3277, 0.6888], ["N", 0.5649, 0.0539, 0.8852], ["N", 0.9056, 0.0808, 0.7945], ["N", 0.4366, 0.9567, 0.9656], ["B", 0.8824, 0.8732, 0.8549], ["N", 0.366, 0.7465, 0.6161], ["N", 0.0382, 0.5075, 0.9584], ["B", 0.9302, 0.8385, 0.6323], ["B", 0.1006, 0.3614, 0.8939], ["B", 0.484, 0.8555, 0.631], ["N", 0.3746, 0.1172, 0.7663], ["N", 0.3141, 0.4063, 0.6651], ["N", 0.5927, 0.9794, 0.6171], ["B", 0.9955, 0.7504, 0.9582], ["B", 0.6987, 0.4342, 0.6877], ["N", 0.1433, 0.4411, 0.919], ["N", 0.341, 0.0694, 0.8781], ["N", 0.3081, 0.0007, 0.6615], ["B", 0.7796, 0.6519, 0.8591], ["B", 0.2536, 0.1203, 0.889], ["B", 0.3981, 0.8318, 0.9517], ["B", 0.2086, 0.2362, 0.8488], ["N", 0.4415, 0.1017, 0.9239], ["B", 0.9885, 0.1121, 0.82], ["N", 0.7027, 0.3687, 0.6199], ["B", 0.4209, 0.3803, 0.6527], ["B", 0.7629, 0.1331, 0.6883], ["N", 0.6453, 0.0146, 0.7047], ["B", 0.3868, 0.6602, 0.9372], ["N", 0.7391, 0.8811, 0.9608], ["N", 0.3595, 0.0885, 0.7109], ["N", 0.1208, 0.762, 0.9623], ["N", 0.3515, 0.9041, 0.7445], ["N", 0.3859, 0.3503, 0.7114], ["B", 0.6163, 0.6989, 0.8766], ["B", 0.8299, 0.3608, 0.6271], ["B", 0.6735, 0.9824, 0.7312], ["N", 0.9182, 0.9675, 0.8308], ["B", 0.6673, 0.1849, 0.8777], ["N", 0.2016, 0.4569, 0.7554], ["B", 0.0752, 0.5157, 0.6524], ["N", 0.58, 0.4469, 0.9175], ["B", 0.1373, 0.3405, 0.7376], ["Al", 0.3255, 0.799, 0.7757], ["N", 0.1212, 0.4318, 0.8651], ["B", 0.5844, 0.9628, 0.6763], ["B", 0.3916, 0.2285, 0.6986], ["N", 0.9484, 0.8033, 0.6622], ["B", 0.892, 0.1805, 0.9142], ["N", 0.3038, 0.8365, 0.6963], ["B", 0.5661, 0.4611, 0.7789], ["B", 0.8182, 0.9452, 0.8092], ["N", 0.9059, 0.9568, 0.8819], ["B", 0.2459, 0.7399, 0.6296], ["N", 0.6511, 0.808, 0.895], ["N", 0.6776, 0.8319, 0.8066], ["B", 0.2889, 0.3802, 0.6945], ["N", 0.9486, 0.7662, 0.7795], ["N", 0.2155, 0.4921, 0.8155], ["N", 0.4756, 0.6059, 0.8277], ["N", 0.2008, 0.6598, 0.6558], ["Al", 0.8834, 0.6181, 0.6461], ["B", 0.8679, 0.8744, 0.9587], ["N", 0.0098, 0.2091, 0.8956], ["B", 0.245, 0.4247, 0.9384], ["B", 0.7047, 0.1009, 0.6323], ["B", 0.7977, 0.2356, 0.7616], ["B", 0.6371, 0.4268, 0.6361], ["N", 0.1613, 0.3549, 0.707], ["N", 0.1936, 0.8301, 0.6196], ["N", 0.395, 0.5349, 0.934]]}, "structure_after_r2scan": {"lattice_angstrom": [[9.567, 5.524, 0.0], [-9.567, 5.524, 0.0], [0.0, 0.0, 48.236]], "sites_fractional": [["Ga", 0.9992, 0.5042, 0.5792], ["Ga", 0.1707, 0.8356, 0.5809], ["Ga", 0.9903, 0.9878, 0.5818], ["Ga", 0.1691, 0.338, 0.5833], ["Ga", 0.3406, 0.6754, 0.5807], ["Ga", 0.3367, 0.1602, 0.5828], ["Ga", 0.4982, 0.4906, 0.5889], ["Ga", 0.6661, 0.8356, 0.5769], ["Ga", 0.5157, 0.9986, 0.5817], ["Ga", 0.6657, 0.3324, 0.5814], ["Ga", 0.8365, 0.6717, 0.5812], ["Ga", 0.8357, 0.1774, 0.5827], ["N", 0.1672, 0.6661, 0.5679], ["N", 0.3441, 0.9998, 0.5689], ["N", 0.1658, 0.1634, 0.5705], ["N", 0.3397, 0.5031, 0.5711], ["N", 0.5036, 0.8331, 0.565], ["N", 0.497, 0.3316, 0.5698], ["N", 0.6603, 0.6623, 0.5701], ["N", 0.8332, 0.0055, 0.5689], ["N", 0.6692, 0.1706, 0.567], ["N", 0.8335, 0.5029, 0.5677], ["N", 0.0054, 0.8351, 0.5666], ["N", 0.0048, 0.3392, 0.5686], ["Ga", 0.1667, 0.6668, 0.5274], ["Ga", 0.3355, 0.0006, 0.5283], ["Ga", 0.1667, 0.166, 0.529], ["Ga", 0.3356, 0.5004, 0.5294], ["Ga", 0.4998, 0.8337, 0.526], ["Ga", 0.4994, 0.3335, 0.5288], ["Ga", 0.6645, 0.6639, 0.5285], ["Ga", 0.8343, 0.0021, 0.5277], ["Ga", 0.6665, 0.1671, 0.5276], ["Ga", 0.8331, 0.5003, 0.5275], ["Ga", 0.001, 0.8337, 0.5272], ["Ga", 0.0008, 0.3338, 0.5279], ["N", 0.0, 0.5, 0.5146], ["N", 0.1667, 0.8333, 0.5146], ["N", 0.0, 0.0, 0.5146], ["N", 0.1667, 0.3333, 0.5146], ["N", 0.3333, 0.6667, 0.5146], ["N", 0.3333, 0.1667, 0.5146], ["N", 0.5, 0.5, 0.5146], ["N", 0.6667, 0.8333, 0.5146], ["N", 0.5, 0.0, 0.5146], ["N", 0.6667, 0.3333, 0.5146], ["N", 0.8333, 0.6667, 0.5146], ["N", 0.8333, 0.1667, 0.5146], ["Ga", 0.0, 0.5, 0.474], ["Ga", 0.1667, 0.8333, 0.474], ["Ga", 0.0, 0.0, 0.474], ["Ga", 0.1667, 0.3333, 0.474], ["Ga", 0.3333, 0.6667, 0.474], ["Ga", 0.3333, 0.1667, 0.474], ["Ga", 0.5, 0.5, 0.474], ["Ga", 0.6667, 0.8333, 0.474], ["Ga", 0.5, 0.0, 0.474], ["Ga", 0.6667, 0.3333, 0.474], ["Ga", 0.8333, 0.6667, 0.474], ["Ga", 0.8333, 0.1667, 0.474], ["N", 0.1667, 0.6667, 0.4607], ["N", 0.3333, 1.0, 0.4607], ["N", 0.1667, 0.1667, 0.4607], ["N", 0.3333, 0.5, 0.4607], ["N", 0.5, 0.8333, 0.4607], ["N", 0.5, 0.3333, 0.4607], ["N", 0.6667, 0.6667, 0.4607], ["N", 0.8333, 1.0, 0.4607], ["N", 0.6667, 0.1667, 0.4607], ["N", 0.8333, 0.5, 0.4607], ["N", 0.0, 0.8333, 0.4607], ["N", 1.0, 0.3333, 0.4607], ["Ga", 0.1667, 0.6667, 0.4201], ["Ga", 0.3333, 1.0, 0.4201], ["Ga", 0.1667, 0.1667, 0.4201], ["Ga", 0.3333, 0.5, 0.4201], ["Ga", 0.5, 0.8333, 0.4201], ["Ga", 0.5, 0.3333, 0.4201], ["Ga", 0.6667, 0.6667, 0.4201], ["Ga", 0.8333, 1.0, 0.4201], ["Ga", 0.6667, 0.1667, 0.4201], ["Ga", 0.8333, 0.5, 0.4201], ["Ga", 0.0, 0.8333, 0.4201], ["Ga", 1.0, 0.3333, 0.4201], ["N", 0.0, 0.5, 0.4069], ["N", 0.1667, 0.8333, 0.4069], ["N", 0.0, 0.0, 0.4069], ["N", 0.1667, 0.3333, 0.4069], ["N", 0.3333, 0.6667, 0.4069], ["N", 0.3333, 0.1667, 0.4069], ["N", 0.5, 0.5, 0.4069], ["N", 0.6667, 0.8333, 0.4069], ["N", 0.5, 0.0, 0.4069], ["N", 0.6667, 0.3333, 0.4069], ["N", 0.8333, 0.6667, 0.4069], ["N", 0.8333, 0.1667, 0.4069], ["Ga", 0.0, 0.5, 0.3663], ["Ga", 0.1667, 0.8333, 0.3663], ["Ga", 0.0, 0.0, 0.3663], ["Ga", 0.1667, 0.3333, 0.3663], ["Ga", 0.3333, 0.6667, 0.3663], ["Ga", 0.3333, 0.1667, 0.3663], ["Ga", 0.5, 0.5, 0.3663], ["Ga", 0.6667, 0.8333, 0.3663], ["Ga", 0.5, 0.0, 0.3663], ["Ga", 0.6667, 0.3333, 0.3663], ["Ga", 0.8333, 0.6667, 0.3663], ["Ga", 0.8333, 0.1667, 0.3663], ["N", 0.1667, 0.6667, 0.353], ["N", 0.3333, 1.0, 0.353], ["N", 0.1667, 0.1667, 0.353], ["N", 0.3333, 0.5, 0.353], ["N", 0.5, 0.8333, 0.353], ["N", 0.5, 0.3333, 0.353], ["N", 0.6667, 0.6667, 0.353], ["N", 0.8333, 1.0, 0.353], ["N", 0.6667, 0.1667, 0.353], ["N", 0.8333, 0.5, 0.353], ["N", 0.0, 0.8333, 0.353], ["N", 1.0, 0.3333, 0.353], ["H", 0.3333, 1.0, 0.3319], ["H", 0.1667, 0.1667, 0.3319], ["H", 0.3333, 0.5, 0.3319], ["H", 0.5, 0.8333, 0.3319], ["H", 0.6667, 0.6667, 0.3319], ["H", 0.6667, 0.1667, 0.3319], ["H", 0.8333, 0.5, 0.3319], ["H", 0.0, 0.8333, 0.3319], ["H", 1.0, 0.3333, 0.3319], ["Ga", 0.9943, 0.4935, 0.9985], ["Ga", 0.1636, 0.8315, 0.0021], ["Ga", 0.0019, 0.0061, 0.0006], ["Ga", 0.1683, 0.333, 0.9969], ["Ga", 0.3302, 0.6647, 0.0008], ["Ga", 0.3338, 0.1636, 0.9998], ["Ga", 0.5045, 0.4946, 0.9986], ["Ga", 0.6704, 0.8381, 0.9988], ["Ga", 0.4935, 0.9954, 0.0023], ["Ga", 0.662, 0.3293, 0.9976], ["Ga", 0.83, 0.6707, 0.0001], ["Ga", 0.8203, 0.1598, 0.0005], ["N", 0.1617, 0.6612, 0.0141], ["N", 0.3269, 0.9959, 0.0151], ["N", 0.1699, 0.1702, 0.0127], ["N", 0.3358, 0.4991, 0.0113], ["N", 0.5005, 0.8297, 0.0131], ["N", 0.4999, 0.3295, 0.0137], ["N", 0.6643, 0.6684, 0.0128], ["N", 0.8335, 0.0024, 0.0145], ["N", 0.6583, 0.1662, 0.0145], ["N", 0.8303, 0.5006, 0.0114], ["N", 0.9988, 0.8358, 0.0142], ["N", 0.9965, 0.3285, 0.0116], ["Ga", 0.1657, 0.6657, 0.0541], ["Ga", 0.3323, 1.0, 0.0546], ["Ga", 0.1674, 0.1674, 0.0533], ["Ga", 0.3338, 0.4992, 0.0528], ["Ga", 0.5008, 0.8328, 0.0538], ["Ga", 0.5005, 0.3325, 0.0535], ["Ga", 0.6662, 0.6672, 0.0534], ["Ga", 0.8334, 0.0004, 0.0541], ["Ga", 0.6656, 0.1676, 0.0542], ["Ga", 0.8328, 0.4999, 0.0529], ["Ga", 0.9999, 0.834, 0.0541], ["Ga", 1.0, 0.3326, 0.0528], ["N", 0.0, 0.5, 0.0671], ["N", 0.1667, 0.8333, 0.0671], ["N", 0.0, 0.0, 0.0671], ["N", 0.1667, 0.3333, 0.0671], ["N", 0.3333, 0.6667, 0.0671], ["N", 0.3333, 0.1667, 0.0671], ["N", 0.5, 0.5, 0.0671], ["N", 0.6667, 0.8333, 0.0671], ["N", 0.5, 0.0, 0.0671], ["N", 0.6667, 0.3333, 0.0671], ["N", 0.8333, 0.6667, 0.0671], ["N", 0.8333, 0.1667, 0.0671], ["Ga", 0.0, 0.5, 0.1077], ["Ga", 0.1667, 0.8333, 0.1077], ["Ga", 0.0, 0.0, 0.1077], ["Ga", 0.1667, 0.3333, 0.1077], ["Ga", 0.3333, 0.6667, 0.1077], ["Ga", 0.3333, 0.1667, 0.1077], ["Ga", 0.5, 0.5, 0.1077], ["Ga", 0.6667, 0.8333, 0.1077], ["Ga", 0.5, 0.0, 0.1077], ["Ga", 0.6667, 0.3333, 0.1077], ["Ga", 0.8333, 0.6667, 0.1077], ["Ga", 0.8333, 0.1667, 0.1077], ["N", 0.1667, 0.6667, 0.121], ["N", 0.3333, 1.0, 0.121], ["N", 0.1667, 0.1667, 0.121], ["N", 0.3333, 0.5, 0.121], ["N", 0.5, 0.8333, 0.121], ["N", 0.5, 0.3333, 0.121], ["N", 0.6667, 0.6667, 0.121], ["N", 0.8333, 1.0, 0.121], ["N", 0.6667, 0.1667, 0.121], ["N", 0.8333, 0.5, 0.121], ["N", 0.0, 0.8333, 0.121], ["N", 1.0, 0.3333, 0.121], ["Ga", 0.1667, 0.6667, 0.1615], ["Ga", 0.3333, 1.0, 0.1615], ["Ga", 0.1667, 0.1667, 0.1615], ["Ga", 0.3333, 0.5, 0.1615], ["Ga", 0.5, 0.8333, 0.1615], ["Ga", 0.5, 0.3333, 0.1615], ["Ga", 0.6667, 0.6667, 0.1615], ["Ga", 0.8333, 1.0, 0.1615], ["Ga", 0.6667, 0.1667, 0.1615], ["Ga", 0.8333, 0.5, 0.1615], ["Ga", 0.0, 0.8333, 0.1615], ["Ga", 1.0, 0.3333, 0.1615], ["N", 0.0, 0.5, 0.1748], ["N", 0.1667, 0.8333, 0.1748], ["N", 0.0, 0.0, 0.1748], ["N", 0.1667, 0.3333, 0.1748], ["N", 0.3333, 0.6667, 0.1748], ["N", 0.3333, 0.1667, 0.1748], ["N", 0.5, 0.5, 0.1748], ["N", 0.6667, 0.8333, 0.1748], ["N", 0.5, 0.0, 0.1748], ["N", 0.6667, 0.3333, 0.1748], ["N", 0.8333, 0.6667, 0.1748], ["N", 0.8333, 0.1667, 0.1748], ["Ga", 0.0, 0.5, 0.2154], ["Ga", 0.1667, 0.8333, 0.2154], ["Ga", 0.0, 0.0, 0.2154], ["Ga", 0.1667, 0.3333, 0.2154], ["Ga", 0.3333, 0.6667, 0.2154], ["Ga", 0.3333, 0.1667, 0.2154], ["Ga", 0.5, 0.5, 0.2154], ["Ga", 0.6667, 0.8333, 0.2154], ["Ga", 0.5, 0.0, 0.2154], ["Ga", 0.6667, 0.3333, 0.2154], ["Ga", 0.8333, 0.6667, 0.2154], ["Ga", 0.8333, 0.1667, 0.2154], ["N", 0.1667, 0.6667, 0.2286], ["N", 0.3333, 1.0, 0.2286], ["N", 0.1667, 0.1667, 0.2286], ["N", 0.3333, 0.5, 0.2286], ["N", 0.5, 0.8333, 0.2286], ["N", 0.5, 0.3333, 0.2286], ["N", 0.6667, 0.6667, 0.2286], ["N", 0.8333, 1.0, 0.2286], ["N", 0.6667, 0.1667, 0.2286], ["N", 0.8333, 0.5, 0.2286], ["N", 0.0, 0.8333, 0.2286], ["N", 1.0, 0.3333, 0.2286], ["H", 0.3333, 1.0, 0.2498], ["H", 0.1667, 0.1667, 0.2498], ["H", 0.3333, 0.5, 0.2498], ["H", 0.5, 0.8333, 0.2498], ["H", 0.6667, 0.6667, 0.2498], ["H", 0.6667, 0.1667, 0.2498], ["H", 0.8333, 0.5, 0.2498], ["H", 0.0, 0.8333, 0.2498], ["H", 1.0, 0.3333, 0.2498], ["N", 0.131, 0.6813, 0.7882], ["B", 0.4421, 0.5018, 0.8483], ["N", 0.394, 0.6779, 0.7811], ["B", 0.5037, 0.7127, 0.7284], ["B", 0.7799, 0.9333, 0.8977], ["B", 0.7848, 0.8582, 0.7297], ["N", 0.0938, 0.2472, 0.8313], ["N", 0.3175, 0.923, 0.803], ["B", 0.3562, 0.5958, 0.8084], ["N", 0.3529, 0.3493, 0.8412], ["N", 0.0791, 0.3964, 0.661], ["B", 0.0127, 0.1073, 0.8815], ["N", 0.7082, 0.7468, 0.8515], ["B", 0.0396, 0.5064, 0.8615], ["Al", 0.1392, 0.1395, 0.625], ["N", 0.8516, 0.7084, 0.6181], ["Al", 0.573, 0.9248, 0.9041], ["N", 0.7834, 0.1093, 0.747], ["B", 0.7604, 0.2578, 0.9487], ["B", 0.2453, 0.9577, 0.6342], ["B", 0.4935, 0.4952, 0.9367], ["N", 0.0186, 0.2088, 0.7439], ["B", 0.1471, 0.6526, 0.9586], ["Al", 0.2729, 0.9931, 0.8416], ["N", 0.9839, 0.9769, 0.6217], ["B", 0.8046, 0.6388, 0.7804], ["B", 0.9152, 0.0944, 0.7636], ["B", 0.9407, 0.8745, 0.7648], ["N", 0.176, 0.3155, 0.6217], ["B", 0.6179, 0.733, 0.8268], ["B", 0.1387, 0.3937, 0.8349], ["N", 0.7732, 0.0391, 0.9173], ["N", 0.1503, 0.1428, 0.8696], ["N", 0.1417, 0.7997, 0.8384], ["B", 0.3622, 0.0438, 0.7399], ["N", 0.8639, 0.7426, 0.9606], ["N", 0.9134, 0.3485, 0.7775], ["B", 0.1885, 0.7947, 0.8118], ["Al", 0.5873, 0.7279, 0.7748], ["B", 0.3297, 0.1328, 0.9333], ["B", 0.4275, 0.0636, 0.9515], ["B", 0.8812, 0.806, 0.6849], ["N", 0.3603, 0.14, 0.9623], ["B", 0.0092, 0.7135, 0.8518], ["N", 0.7139, 0.5222, 0.8707], ["N", 0.8916, 0.9454, 0.7513], ["N", 0.6683, 0.6105, 0.7809], ["B", 0.9074, 0.1894, 0.7269], ["N", 0.9906, 0.0024, 0.9604], ["N", 0.314, 0.1326, 0.8161], ["N", 0.5112, 0.4366, 0.6288], ["B", 0.357, 0.1415, 0.6515], ["N", 0.8988, 0.2318, 0.699], ["B", 0.3181, 0.9763, 0.6903], ["N", 0.7156, 0.4894, 0.6623], ["N", 0.9165, 0.7622, 0.8568], ["N", 0.5416, 0.3885, 0.7497], ["N", 0.5487, 0.4736, 0.9616], ["B", 0.3419, 0.8182, 0.7229], ["B", 0.4645, 0.4441, 0.7322], ["B", 0.3785, 0.2832, 0.8179], ["N", 0.6889, 0.0895, 0.6615], ["B", 0.798, 0.4559, 0.8672], ["N", 0.1801, 0.3228, 0.9575], ["N", 0.9564, 0.4987, 0.6334], ["N", 0.8749, 0.3019, 0.9276], ["N", 0.4653, 0.8495, 0.662], ["N", 0.7505, 0.1326, 0.9632], ["N", 0.6843, 0.3674, 0.7107], ["N", 0.954, 0.5597, 0.8589], ["B", 0.3333, 0.0589, 0.7937], ["N", 0.3729, 0.7051, 0.7273], ["N", 0.7042, 0.2992, 0.7598], ["N", 0.6845, 0.3325, 0.9562], ["B", 0.6178, 0.4107, 0.9452], ["B", 0.5901, 0.4902, 0.8888], ["N", 0.8077, 0.8041, 0.7064], ["N", 0.4248, 0.8003, 0.9237], ["B", 0.4302, 0.0654, 0.8938], ["N", 0.8632, 0.5482, 0.7812], ["N", 0.8165, 0.224, 0.6198], ["N", 0.291, 0.1071, 0.623], ["N", 0.4627, 0.3528, 0.7932], ["B", 0.7505, 0.0183, 0.9495], ["B", 0.0002, 0.6712, 0.7819], ["N", 0.2268, 0.1385, 0.9169], ["B", 0.6486, 0.3497, 0.7382], ["N", 0.5086, 0.5524, 0.8748], ["N", 0.4737, 0.577, 0.741], ["B", 0.8251, 0.4082, 0.7753], ["Al", 0.1027, 0.4751, 0.7835], ["B", 0.4428, 0.2687, 0.7689], ["B", 0.0104, 0.4211, 0.9355], ["N", 0.4175, 0.2611, 0.6683], ["B", 0.1935, 0.3836, 0.6478], ["N", 0.2969, 0.6869, 0.9607], ["B", 0.3375, 0.5866, 0.7507], ["N", 0.6397, 0.8397, 0.7375], ["N", 0.7466, 0.3124, 0.8684], ["Al", 0.1159, 0.1526, 0.9429], ["B", 0.3186, 0.7678, 0.6726], ["B", 0.0428, 0.332, 0.688], ["N", 0.552, 0.0538, 0.8826], ["N", 0.9046, 0.0852, 0.7935], ["N", 0.4456, 0.9603, 0.9646], ["B", 0.8782, 0.882, 0.8547], ["N", 0.3613, 0.7476, 0.6164], ["N", 0.0325, 0.512, 0.9585], ["B", 0.9267, 0.8376, 0.6325], ["B", 0.0903, 0.369, 0.893], ["B", 0.4808, 0.8558, 0.6313], ["N", 0.3716, 0.1225, 0.7656], ["N", 0.314, 0.4106, 0.6645], ["N", 0.5924, 0.9771, 0.6169], ["B", 0.9915, 0.7575, 0.9579], ["B", 0.6952, 0.4275, 0.687], ["N", 0.1347, 0.45, 0.9181], ["N", 0.326, 0.0654, 0.8762], ["N", 0.3039, 0.0039, 0.6618], ["B", 0.7742, 0.6599, 0.859], ["B", 0.2377, 0.1145, 0.8883], ["B", 0.3937, 0.8344, 0.9503], ["B", 0.2036, 0.2425, 0.8484], ["N", 0.4256, 0.0897, 0.9221], ["B", 0.9863, 0.1174, 0.8193], ["N", 0.6999, 0.3656, 0.6198], ["B", 0.4201, 0.3831, 0.6526], ["B", 0.7596, 0.1388, 0.6878], ["N", 0.643, 0.0203, 0.7042], ["B", 0.3759, 0.6631, 0.9351], ["N", 0.73, 0.885, 0.9601], ["N", 0.3594, 0.0927, 0.7108], ["N", 0.1165, 0.767, 0.962], ["N", 0.3557, 0.9111, 0.7448], ["N", 0.3809, 0.3517, 0.7112], ["B", 0.6087, 0.7052, 0.8756], ["B", 0.8287, 0.3597, 0.6262], ["B", 0.6707, 0.9872, 0.7307], ["N", 0.9162, 0.9731, 0.8301], ["B", 0.6526, 0.1856, 0.8748], ["N", 0.2021, 0.4607, 0.7545], ["B", 0.0755, 0.519, 0.651], ["N", 0.5686, 0.4482, 0.9169], ["B", 0.1364, 0.344, 0.7366], ["Al", 0.329, 0.8076, 0.7762], ["N", 0.1083, 0.4353, 0.864], ["B", 0.5805, 0.9685, 0.6761], ["B", 0.391, 0.2325, 0.6984], ["N", 0.9482, 0.8013, 0.6623], ["B", 0.8796, 0.189, 0.9132], ["N", 0.3007, 0.8404, 0.6966], ["B", 0.5674, 0.4667, 0.7779], ["B", 0.8174, 0.9505, 0.8084], ["N", 0.8987, 0.9663, 0.8815], ["B", 0.2411, 0.7412, 0.6297], ["N", 0.6434, 0.8127, 0.8946], ["N", 0.676, 0.8377, 0.8054], ["B", 0.2869, 0.384, 0.6939], ["N", 0.9486, 0.7737, 0.7785], ["N", 0.212, 0.5011, 0.8151], ["N", 0.4719, 0.6125, 0.8268], ["N", 0.1964, 0.663, 0.6561], ["Al", 0.8846, 0.6189, 0.6454], ["B", 0.8573, 0.876, 0.958], ["N", 0.0003, 0.2172, 0.8958], ["B", 0.2357, 0.4315, 0.9375], ["B", 0.7021, 0.1006, 0.632], ["B", 0.797, 0.24, 0.7609], ["B", 0.637, 0.4268, 0.6359], ["N", 0.1592, 0.3594, 0.7061], ["N", 0.1883, 0.8308, 0.62], ["N", 0.3851, 0.5377, 0.9333]]}, "definitions": "The barrier for holes is the channel's valence edge less the insulator's, and that for electrons is the insulator's conduction edge less the channel's. By our own rule, the glass's valence edge passes over one filled level for every 20 anions, which in oxides usually puts it 0.2 to 0.7 eV under the highest, and with nitrogen can put it further. Its conduction edge passes over up to as many empty levels that are spread over fewer than ten atoms.", "run_times": ["r²SCAN and HSE06 on the channel's crystal (4 atoms): 11 s on 16 vCPUs (Intel Xeon).", "melt, quench and vibrations of the glass with PET-MAD, 6 runs (154 atoms): 3,188 to 6,088 s each on 4 vCPUs (AMD EPYC).", "r²SCAN relaxation of the glass in the DFT code, 5 runs (154 atoms): 129 to 346 s each on 16 vCPUs (AMD EPYC, Intel Xeon).", "levels of the glass in the DFT code, once with HSE06 and twice with dielectric-dependent PBE0, 5 runs (154 atoms): 174 to 491 s each on 16 vCPUs (AMD EPYC, Intel Xeon).", "r²SCAN relaxation of the glass in the DFT code, with no result: 272 s on 16 vCPUs (AMD EPYC).", "melt and quench of the insulator on the channel with PET-MAD, 10 runs (340 atoms): 1,468 to 4,563 s each on 16 vCPUs (AMD EPYC, Intel Xeon).", "r²SCAN relaxation of the stack in the DFT code, 10 runs (430 atoms): 308 to 1,244 s each on 16 vCPUs (AMD EPYC, Intel Xeon)."]}